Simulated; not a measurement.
{"formula": "NbIr", "space_group": "P4/mmm", "property": "pair of antisites", "of": {"defect": "Ir and Nb on each other's sites", "charge": 0}, "method": {"name": "r²SCAN supercell, relaxed in a fixed cell", "program": "dft", "known_error": "It wasn't checked against measurement; in seven tests a larger cell changed it by up to 0.34 eV, and may change it by more where the two atoms aren't neighbours or leave their sites."}, "notes": ["Two nearby atoms of unlike elements, from among Ir and Nb, were exchanged in a supercell of 48 atoms that repeats every 9.6 Å, and all atoms were relaxed in the fixed cell.", "The values leave out spin–orbit coupling."], "structure": {"cell": {"a": 2.861, "c": 3.869}, "sites": [["Nb", "1a", 0, 0, 0], ["Ir", "1d", 0.5, 0.5, 0.5]], "relaxed_in": "r²SCAN", "starting_structure": "a measured one from the Crystallography Open Database"}, "values": {"energy_to_exchange_two_nearby_atoms_eV": 1.46}, "ground_state": {"method": "r²SCAN", "program": "dft", "energy_above_hull_meV_per_atom": 0, "magnetic_order": "none"}, "notes_on_the_results": {"notes": ["The pair is Ir–Nb (2.80 Å), whose exchange takes 1.46 eV.", "The mean distance to the atoms that were nearest to each site goes from 2.82 to 2.87 Å with Nb on Ir's site and from 2.82 to 2.77 Å with Ir on Nb's site.", "A learned potential (PET-OMat) gave DFT its first guess, and found no other low minimum by pushing the atoms around this pair, leaving aside any in which it goes back."]}, "run_times": {"this_property": ["The learned potential PET-OMat, relaxations of a supercell with an antisite pair (48 atoms, 1 defect position): 21 s on 16 vCPUs (AMD EPYC).", "r²SCAN relaxation in a fixed cell, 2 runs (48 atoms, 3×3×3 k-mesh, 8 steps): 13 to 19 min each on 16 vCPUs (Intel Xeon).", "r²SCAN single point, 4 runs (48 atoms): from 3.0 min (3×3×3 k-mesh, spin-polarised) to 13 min (210 k-points) on 16 vCPUs (AMD EPYC), summing to 34 min.", "r²SCAN single point, 2 runs (2 atoms): 3 s (648 k-points) and 27 s (5,040 k-points) on 4 vCPUs (AMD EPYC).", "Together these used 18 vCPU-hours.", "Its runs, timed or not, include those on the perfect crystal."]}}